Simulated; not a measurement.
{"material": "amorphous Ge₀.₆Hf₀.₄O₁.₂₂N₀.₅₂ on 4H-SiC", "family": "amorphous insulators on GaN and silicon carbide", "design": {"channel": "4H-SiC", "host": "Ge", "guest": "Hf", "share": 0.4, "nitrogen": 0.3}, "what": "one periodic stack of amorphous Ge₀.₆Hf₀.₄O₁.₂₂N₀.₅₂ and 4H-SiC(0001), with two interfaces", "formula": "Hf16C120Ge24H24N24O56Si120", "method": "Quenched from the melt with the learned potential PET-MAD, and partly relaxed in r²SCAN with the channel's inner planes held. The barriers use this stack's line-up, HSE06 edges for the channel, and dielectric-dependent PBE0 edges for the vibrating glass. The channel is two mirrored halves, whose backs are capped with hydrogen and face each other across a gap.", "check_against_measurements": {"summary": "Barriers for holes were compared with 18 photoemission values from three groups, mostly of simple oxides on GaN. A change of insulator within one group's values was 0.63 eV off, against 1.03 eV for predicting no change, but among the metal oxides alone it was hardly better than predicting no change. Barriers for electrons failed the same check (1.6 eV off, no better than no change), and oxynitrides, the interface's own dipole and the other properties are unchecked.", "properties": {"barrier for holes": {"bar": "missed, with an error in a change of 0.63 eV, where 0.5 was allowed and predicting no change gives 1.03", "least_change_taken_as_resolved": "0.65 eV"}}, "failed": {"barrier for electrons": "an error in a change of 1.63 eV, against a bar of 0.50 and 1.60 for predicting no change"}}, "known_limit": "Against 12 measured cases on GaN and SiC, ten of this method's conduction edges were within about 0.8 eV, as often high as low. MgO's was about 3 eV too low, and that of an oxide of Al and Ti 1.5 eV too high. So a change in the barrier for electrons between insulators was no better than predicting none.", "caveats": ["By our own rule, a cell is partly crystallised if its cations' strongest Bragg peak is over half a perfect crystal's. Glassy ones have 0.15 to 0.4 of it, and some lie between.", "The hybrid's gaps of these glasses can miss those of real films by about 2 eV either way. Silica's is 9.9 eV against a measured 8.9 (Afanas'ev and Stesmans, 2000), and MgO's barriers on GaN are 2.3 eV for holes and 0.1 for electrons, against a measured 1.2 and 2.8 (Supardan and colleagues, 2019)."], "quench_ps": 13.8, "partly_crystallised": false, "strongest_bragg_peak_of_the_cations": 0.276, "barriers_ev": {"electrons": 0.563, "holes": 1.039}, "r2scan_gap_at_one_k_point_ev": 0.03, "largest_force_left_ev_angstrom": 0.105, "structure_from_learned_potential": {"lattice_angstrom": [[9.228, 5.328, 0.0], [-9.228, 5.328, 0.0], [0.0, 0.0, 45.921]], "sites_fractional": [["Si", 0.9997, 0.5042, 0.5977], ["Si", 0.1687, 0.8312, 0.5977], ["Si", 0.0053, 0.0076, 0.5968], ["Si", 0.1696, 0.3379, 0.5965], ["Si", 0.3348, 0.6659, 0.5963], ["Si", 0.3379, 0.1716, 0.5984], ["Si", 0.5006, 0.5013, 0.5954], ["Si", 0.6694, 0.8375, 0.5966], ["Si", 0.5001, 0.0013, 0.5961], ["Si", 0.6683, 0.3356, 0.5977], ["Si", 0.8336, 0.6742, 0.5985], ["Si", 0.835, 0.1711, 0.5962], ["C", 0.1674, 0.667, 0.5829], ["C", 0.3334, 0.0012, 0.5841], ["C", 0.1719, 0.1715, 0.5829], ["C", 0.335, 0.5019, 0.5822], ["C", 0.5016, 0.8355, 0.5833], ["C", 0.5029, 0.3344, 0.583], ["C", 0.6683, 0.671, 0.5832], ["C", 0.8358, 0.0041, 0.583], ["C", 0.6668, 0.1688, 0.5832], ["C", 0.833, 0.5049, 0.5845], ["C", 0.003, 0.8365, 0.5845], ["C", 0.0007, 0.3372, 0.5836], ["Si", 0.1664, 0.6666, 0.5421], ["Si", 0.333, 0.0002, 0.5424], ["Si", 0.1679, 0.1676, 0.5421], ["Si", 0.3333, 0.5, 0.5416], ["Si", 0.5002, 0.8336, 0.5419], ["Si", 0.5003, 0.333, 0.5421], ["Si", 0.6673, 0.6676, 0.542], ["Si", 0.8339, 0.0009, 0.5419], ["Si", 0.6665, 0.1672, 0.5419], ["Si", 0.833, 0.5011, 0.5426], ["Si", 0.0006, 0.8336, 0.5426], ["Si", 0.0, 0.334, 0.5422], ["C", 0.1667, 0.5, 0.5284], ["C", 0.3333, 0.8333, 0.5284], ["C", 0.1667, 1.0, 0.5284], ["C", 0.3333, 0.3333, 0.5284], ["C", 0.5, 0.6667, 0.5284], ["C", 0.5, 0.1667, 0.5284], ["C", 0.6667, 0.5, 0.5284], ["C", 0.8333, 0.8333, 0.5284], ["C", 0.6667, 1.0, 0.5284], ["C", 0.8333, 0.3333, 0.5284], ["C", 0.0, 0.6667, 0.5284], ["C", 0.0, 0.1667, 0.5284], ["Si", 0.1667, 0.5, 0.4871], ["Si", 0.3333, 0.8333, 0.4871], ["Si", 0.1667, 1.0, 0.4871], ["Si", 0.3333, 0.3333, 0.4871], ["Si", 0.5, 0.6667, 0.4871], ["Si", 0.5, 0.1667, 0.4871], ["Si", 0.6667, 0.5, 0.4871], ["Si", 0.8333, 0.8333, 0.4871], ["Si", 0.6667, 1.0, 0.4871], ["Si", 0.8333, 0.3333, 0.4871], ["Si", 0.0, 0.6667, 0.4871], ["Si", 0.0, 0.1667, 0.4871], ["C", 0.1667, 0.6667, 0.4734], ["C", 0.3333, 0.0, 0.4734], ["C", 0.1667, 0.1667, 0.4734], ["C", 0.3333, 0.5, 0.4734], ["C", 0.5, 0.8333, 0.4734], ["C", 0.5, 0.3333, 0.4734], ["C", 0.6667, 0.6667, 0.4734], ["C", 0.8333, 0.0, 0.4734], ["C", 0.6667, 0.1667, 0.4734], ["C", 0.8333, 0.5, 0.4734], ["C", 0.0, 0.8333, 0.4734], ["C", 0.0, 0.3333, 0.4734], ["Si", 0.1667, 0.6667, 0.4323], ["Si", 0.3333, 0.0, 0.4323], ["Si", 0.1667, 0.1667, 0.4323], ["Si", 0.3333, 0.5, 0.4323], ["Si", 0.5, 0.8333, 0.4323], ["Si", 0.5, 0.3333, 0.4323], ["Si", 0.6667, 0.6667, 0.4323], ["Si", 0.8333, 0.0, 0.4323], ["Si", 0.6667, 0.1667, 0.4323], ["Si", 0.8333, 0.5, 0.4323], ["Si", 0.0, 0.8333, 0.4323], ["Si", 0.0, 0.3333, 0.4323], ["C", 1.0, 0.5, 0.4187], ["C", 0.1667, 0.8333, 0.4187], ["C", 0.0, 0.0, 0.4187], ["C", 0.1667, 0.3333, 0.4187], ["C", 0.3333, 0.6667, 0.4187], ["C", 0.3333, 0.1667, 0.4187], ["C", 0.5, 0.5, 0.4187], ["C", 0.6667, 0.8333, 0.4187], ["C", 0.5, 1.0, 0.4187], ["C", 0.6667, 0.3333, 0.4187], ["C", 0.8333, 0.6667, 0.4187], ["C", 0.8333, 0.1667, 0.4187], ["Si", 1.0, 0.5, 0.3775], ["Si", 0.1667, 0.8333, 0.3775], ["Si", 0.0, 0.0, 0.3775], ["Si", 0.1667, 0.3333, 0.3775], ["Si", 0.3333, 0.6667, 0.3775], ["Si", 0.3333, 0.1667, 0.3775], ["Si", 0.5, 0.5, 0.3775], ["Si", 0.6667, 0.8333, 0.3775], ["Si", 0.5, 1.0, 0.3775], ["Si", 0.6667, 0.3333, 0.3775], ["Si", 0.8333, 0.6667, 0.3775], ["Si", 0.8333, 0.1667, 0.3775], ["C", 0.1667, 0.6667, 0.3637], ["C", 0.3333, 0.0, 0.3637], ["C", 0.1667, 0.1667, 0.3637], ["C", 0.3333, 0.5, 0.3637], ["C", 0.5, 0.8333, 0.3637], ["C", 0.5, 0.3333, 0.3637], ["C", 0.6667, 0.6667, 0.3637], ["C", 0.8333, 0.0, 0.3637], ["C", 0.6667, 0.1667, 0.3637], ["C", 0.8333, 0.5, 0.3637], ["C", 0.0, 0.8333, 0.3637], ["C", 0.0, 0.3333, 0.3637], ["H", 0.1667, 0.6667, 0.3404], ["H", 0.3333, 0.0, 0.3404], ["H", 0.1667, 0.1667, 0.3404], ["H", 0.3333, 0.5, 0.3404], ["H", 0.5, 0.8333, 0.3404], ["H", 0.5, 0.3333, 0.3404], ["H", 0.6667, 0.6667, 0.3404], ["H", 0.8333, 0.0, 0.3404], ["H", 0.6667, 0.1667, 0.3404], ["H", 0.8333, 0.5, 0.3404], ["H", 0.0, 0.8333, 0.3404], ["H", 0.0, 0.3333, 0.3404], ["Si", 0.9958, 0.4988, 0.0018], ["Si", 0.1629, 0.8334, 0.9994], ["Si", 0.003, 0.0109, 0.9972], ["Si", 0.1655, 0.3364, 0.003], ["Si", 0.3304, 0.6676, 0.9999], ["Si", 0.3296, 0.1691, 0.9978], ["Si", 0.5016, 0.5069, 0.9991], ["Si", 0.6694, 0.8353, 0.9986], ["Si", 0.4921, 0.9946, 0.9989], ["Si", 0.6662, 0.3344, 0.0002], ["Si", 0.8282, 0.6678, 0.9985], ["Si", 0.8301, 0.1674, 0.002], ["C", 0.1635, 0.6665, 0.0142], ["C", 0.3292, 0.0012, 0.0135], ["C", 0.1668, 0.1692, 0.0141], ["C", 0.3337, 0.5037, 0.0143], ["C", 0.4992, 0.8322, 0.0131], ["C", 0.4994, 0.3356, 0.0124], ["C", 0.6663, 0.6699, 0.0143], ["C", 0.8341, 0.003, 0.0135], ["C", 0.6615, 0.165, 0.0137], ["C", 0.831, 0.5014, 0.0139], ["C", 0.9974, 0.8378, 0.0117], ["C", 0.9961, 0.3333, 0.0155], ["Si", 0.1664, 0.6669, 0.0549], ["Si", 0.3325, 0.0004, 0.0542], ["Si", 0.1667, 0.166, 0.0547], ["Si", 0.3344, 0.5014, 0.0549], ["Si", 0.5, 0.8329, 0.0542], ["Si", 0.4998, 0.3336, 0.054], ["Si", 0.6666, 0.6674, 0.0545], ["Si", 0.8336, 0.9999, 0.0545], ["Si", 0.6651, 0.1659, 0.0547], ["Si", 0.8326, 0.5005, 0.0548], ["Si", 0.9994, 0.8346, 0.0536], ["Si", 0.9991, 0.3331, 0.0557], ["C", 0.1667, 0.5, 0.0684], ["C", 0.3333, 0.8333, 0.0684], ["C", 0.1667, 1.0, 0.0684], ["C", 0.3333, 0.3333, 0.0684], ["C", 0.5, 0.6667, 0.0684], ["C", 0.5, 0.1667, 0.0684], ["C", 0.6667, 0.5, 0.0684], ["C", 0.8333, 0.8333, 0.0684], ["C", 0.6667, 1.0, 0.0684], ["C", 0.8333, 0.3333, 0.0684], ["C", 0.0, 0.6667, 0.0684], ["C", 0.0, 0.1667, 0.0684], ["Si", 0.1667, 0.5, 0.1097], ["Si", 0.3333, 0.8333, 0.1097], ["Si", 0.1667, 1.0, 0.1097], ["Si", 0.3333, 0.3333, 0.1097], ["Si", 0.5, 0.6667, 0.1097], ["Si", 0.5, 0.1667, 0.1097], ["Si", 0.6667, 0.5, 0.1097], ["Si", 0.8333, 0.8333, 0.1097], ["Si", 0.6667, 1.0, 0.1097], ["Si", 0.8333, 0.3333, 0.1097], ["Si", 0.0, 0.6667, 0.1097], ["Si", 0.0, 0.1667, 0.1097], ["C", 0.1667, 0.6667, 0.1234], ["C", 0.3333, 0.0, 0.1234], ["C", 0.1667, 0.1667, 0.1234], ["C", 0.3333, 0.5, 0.1234], ["C", 0.5, 0.8333, 0.1234], ["C", 0.5, 0.3333, 0.1234], ["C", 0.6667, 0.6667, 0.1234], ["C", 0.8333, 0.0, 0.1234], ["C", 0.6667, 0.1667, 0.1234], ["C", 0.8333, 0.5, 0.1234], ["C", 0.0, 0.8333, 0.1234], ["C", 0.0, 0.3333, 0.1234], ["Si", 0.1667, 0.6667, 0.1645], ["Si", 0.3333, 0.0, 0.1645], ["Si", 0.1667, 0.1667, 0.1645], ["Si", 0.3333, 0.5, 0.1645], ["Si", 0.5, 0.8333, 0.1645], ["Si", 0.5, 0.3333, 0.1645], ["Si", 0.6667, 0.6667, 0.1645], ["Si", 0.8333, 0.0, 0.1645], ["Si", 0.6667, 0.1667, 0.1645], ["Si", 0.8333, 0.5, 0.1645], ["Si", 0.0, 0.8333, 0.1645], ["Si", 0.0, 0.3333, 0.1645], ["C", 1.0, 0.5, 0.1781], ["C", 0.1667, 0.8333, 0.1781], ["C", 0.0, 0.0, 0.1781], ["C", 0.1667, 0.3333, 0.1781], ["C", 0.3333, 0.6667, 0.1781], ["C", 0.3333, 0.1667, 0.1781], ["C", 0.5, 0.5, 0.1781], ["C", 0.6667, 0.8333, 0.1781], ["C", 0.5, 1.0, 0.1781], ["C", 0.6667, 0.3333, 0.1781], ["C", 0.8333, 0.6667, 0.1781], ["C", 0.8333, 0.1667, 0.1781], ["Si", 1.0, 0.5, 0.2193], ["Si", 0.1667, 0.8333, 0.2193], ["Si", 0.0, 0.0, 0.2193], ["Si", 0.1667, 0.3333, 0.2193], ["Si", 0.3333, 0.6667, 0.2193], ["Si", 0.3333, 0.1667, 0.2193], ["Si", 0.5, 0.5, 0.2193], ["Si", 0.6667, 0.8333, 0.2193], ["Si", 0.5, 1.0, 0.2193], ["Si", 0.6667, 0.3333, 0.2193], ["Si", 0.8333, 0.6667, 0.2193], ["Si", 0.8333, 0.1667, 0.2193], ["C", 0.1667, 0.6667, 0.2331], ["C", 0.3333, 0.0, 0.2331], ["C", 0.1667, 0.1667, 0.2331], ["C", 0.3333, 0.5, 0.2331], ["C", 0.5, 0.8333, 0.2331], ["C", 0.5, 0.3333, 0.2331], ["C", 0.6667, 0.6667, 0.2331], ["C", 0.8333, 0.0, 0.2331], ["C", 0.6667, 0.1667, 0.2331], ["C", 0.8333, 0.5, 0.2331], ["C", 0.0, 0.8333, 0.2331], ["C", 0.0, 0.3333, 0.2331], ["H", 0.1667, 0.6667, 0.2564], ["H", 0.3333, 0.0, 0.2564], ["H", 0.1667, 0.1667, 0.2564], ["H", 0.3333, 0.5, 0.2564], ["H", 0.5, 0.8333, 0.2564], ["H", 0.5, 0.3333, 0.2564], ["H", 0.6667, 0.6667, 0.2564], ["H", 0.8333, 0.0, 0.2564], ["H", 0.6667, 0.1667, 0.2564], ["H", 0.8333, 0.5, 0.2564], ["H", 0.0, 0.8333, 0.2564], ["H", 0.0, 0.3333, 0.2564], ["Ge", 0.5873, 0.4248, 0.8146], ["Hf", 0.3585, 0.2007, 0.8707], ["O", 0.6817, 0.8114, 0.7902], ["N", 0.31, 0.9748, 0.8042], ["O", 0.5039, 0.4972, 0.6305], ["N", 0.0099, 0.0487, 0.9598], ["O", 0.5089, 0.5301, 0.9645], ["N", 0.6974, 0.0978, 0.6829], ["O", 0.1627, 0.3468, 0.9682], ["O", 0.5919, 0.1448, 0.747], ["N", 0.3255, 0.176, 0.9609], ["Ge", 0.8231, 0.3203, 0.9437], ["O", 0.041, 0.4641, 0.6813], ["Hf", 0.923, 0.7004, 0.843], ["N", 0.6751, 0.8506, 0.6346], ["N", 0.6923, 0.8421, 0.9617], ["Hf", 0.9874, 0.0171, 0.8783], ["O", 0.0593, 0.2103, 0.6913], ["O", 0.4258, 0.097, 0.6994], ["O", 0.3407, 0.965, 0.9149], ["O", 0.5621, 0.3562, 0.8526], ["N", 0.2207, 0.3537, 0.9168], ["Ge", 0.5294, 0.8288, 0.7993], ["O", 0.5357, 0.8129, 0.6906], ["O", 0.5709, 0.009, 0.7957], ["Hf", 0.1919, 0.6419, 0.6607], ["O", 0.117, 0.0177, 0.7329], ["Ge", 0.8424, 0.2088, 0.8917], ["Hf", 0.7625, 0.5916, 0.7166], ["N", 0.868, 0.2939, 0.7154], ["Hf", 0.1115, 0.3968, 0.717], ["Hf", 0.829, 0.3317, 0.6699], ["Ge", 0.4252, 0.5205, 0.7653], ["O", 0.9979, 0.5108, 0.6332], ["O", 0.1863, 0.798, 0.8561], ["Hf", 0.1559, 0.4813, 0.9377], ["O", 0.7062, 0.4073, 0.6876], ["O", 0.9527, 0.7084, 0.6959], ["Ge", 0.4906, 0.6376, 0.6998], ["Hf", 0.4815, 0.1488, 0.9339], ["N", 0.2027, 0.5306, 0.8645], ["N", 0.4715, 0.9814, 0.9627], ["O", 0.3926, 0.1859, 0.7615], ["O", 0.0056, 0.2169, 0.8676], ["O", 0.4505, 0.2746, 0.9072], ["O", 0.874, 0.3363, 0.78], ["Ge", 0.9948, 0.8836, 0.7086], ["O", 0.3606, 0.3096, 0.6868], ["O", 0.0138, 0.026, 0.6319], ["O", 0.3306, 0.6571, 0.6315], ["O", 0.3106, 0.3631, 0.8547], ["Hf", 0.3141, 0.5334, 0.8255], ["N", 0.8524, 0.7873, 0.7381], ["Ge", 0.9719, 0.5198, 0.7697], ["O", 0.1828, 0.8194, 0.6337], ["Hf", 0.5336, 0.3829, 0.6601], ["Hf", 0.3093, 0.1778, 0.724], ["O", 0.6702, 0.3337, 0.634], ["N", 0.8395, 0.0429, 0.9064], ["O", 0.955, 0.5839, 0.8741], ["Hf", 0.3142, 0.9925, 0.6621], ["O", 0.3006, 0.8224, 0.6847], ["O", 0.9963, 0.208, 0.7478], ["O", 0.1493, 0.0001, 0.6801], ["Ge", 0.663, 0.0019, 0.6496], ["O", 0.1567, 0.8155, 0.9642], ["O", 0.7719, 0.2308, 0.8582], ["N", 0.9576, 0.3681, 0.9154], ["O", 0.8723, 0.8129, 0.8687], ["N", 0.6834, 0.9533, 0.7374], ["N", 0.1101, 0.5566, 0.7425], ["N", 0.2752, 0.3647, 0.7465], ["O", 0.6762, 0.3249, 0.9638], ["O", 0.8096, 0.6518, 0.9639], ["O", 0.983, 0.4731, 0.9661], ["O", 0.5039, 0.9986, 0.6331], ["Ge", 0.3073, 0.8392, 0.943], ["O", 0.8281, 0.6913, 0.6344], ["Ge", 0.1368, 0.6424, 0.8786], ["O", 0.8636, 0.9125, 0.6845], ["O", 0.8253, 0.1686, 0.9653], ["Ge", 0.1799, 0.3647, 0.8789], ["Ge", 0.7687, 0.2849, 0.7473], ["O", 0.6871, 0.1996, 0.9173], ["Ge", 0.4763, 0.1051, 0.7827], ["N", 0.6013, 0.265, 0.8046], ["Ge", 0.2466, 0.7028, 0.7639], ["Ge", 0.3582, 0.9027, 0.8377], ["Ge", 0.186, 0.1857, 0.9391], ["Ge", 0.751, 0.767, 0.6582], ["O", 0.1557, 0.0839, 0.9045], ["N", 0.4652, 0.4845, 0.8024], ["N", 0.6281, 0.6086, 0.6811], ["Hf", 0.8517, 0.0869, 0.712], ["O", 0.3526, 0.8693, 0.7468], ["O", 0.765, 0.5642, 0.8184], ["N", 0.3787, 0.6605, 0.78], ["O", 0.0002, 0.8424, 0.8115], ["O", 0.8177, 0.1702, 0.6325], ["Hf", 0.5043, 0.9565, 0.715], ["Ge", 0.6151, 0.2139, 0.8427], ["Ge", 0.8315, 0.0054, 0.9445], ["O", 0.1486, 0.3939, 0.8013], ["O", 0.3012, 0.5484, 0.6935], ["Ge", 0.7088, 0.8119, 0.7518], ["O", 0.3085, 0.6646, 0.9641], ["N", 0.4254, 0.7735, 0.8331], ["Hf", 0.1619, 0.184, 0.6574], ["N", 0.5627, 0.6192, 0.7371], ["O", 0.1219, 0.1232, 0.793], ["N", 0.3481, 0.1772, 0.6363], ["O", 0.1603, 0.0623, 0.8487], ["O", 0.2091, 0.6788, 0.916], ["Ge", 0.1582, 0.0039, 0.8112], ["O", 0.0993, 0.6645, 0.7914], ["Ge", 0.6647, 0.6584, 0.9401], ["O", 0.7984, 0.4778, 0.7495], ["O", 0.1705, 0.3384, 0.6318], ["N", 0.4514, 0.0708, 0.8586], ["Ge", 0.1328, 0.2675, 0.7746]]}, "structure_after_r2scan": {"lattice_angstrom": [[9.228, 5.328, 0.0], [-9.228, 5.328, 0.0], [0.0, 0.0, 45.921]], "sites_fractional": [["Si", 0.999, 0.5015, 0.5973], ["Si", 0.1678, 0.8284, 0.5973], ["Si", 0.0046, 0.0048, 0.5965], ["Si", 0.169, 0.3348, 0.5964], ["Si", 0.3334, 0.6629, 0.5962], ["Si", 0.3379, 0.1688, 0.598], ["Si", 0.5006, 0.4984, 0.5956], ["Si", 0.6686, 0.8334, 0.5962], ["Si", 0.5003, 0.9989, 0.5957], ["Si", 0.6684, 0.3331, 0.5972], ["Si", 0.8335, 0.6712, 0.5979], ["Si", 0.8345, 0.1685, 0.5957], ["C", 0.167, 0.6646, 0.5828], ["C", 0.3333, 0.9987, 0.5839], ["C", 0.1712, 0.169, 0.5827], ["C", 0.3349, 0.4995, 0.5824], ["C", 0.5008, 0.8326, 0.5832], ["C", 0.5029, 0.3324, 0.5828], ["C", 0.6676, 0.6677, 0.583], ["C", 0.835, 0.0014, 0.5829], ["C", 0.6668, 0.1665, 0.5828], ["C", 0.8329, 0.5026, 0.5841], ["C", 0.0026, 0.8343, 0.5842], ["C", 0.0005, 0.3349, 0.5835], ["Si", 0.1663, 0.6661, 0.542], ["Si", 0.333, 0.9998, 0.5423], ["Si", 0.168, 0.1672, 0.5421], ["Si", 0.3334, 0.4996, 0.5417], ["Si", 0.5001, 0.833, 0.5419], ["Si", 0.5003, 0.3327, 0.542], ["Si", 0.667, 0.6669, 0.542], ["Si", 0.8338, 0.0004, 0.5419], ["Si", 0.6664, 0.1668, 0.5418], ["Si", 0.833, 0.5007, 0.5425], ["Si", 0.0006, 0.8332, 0.5425], ["Si", 0.0001, 0.3336, 0.5421], ["C", 0.1667, 0.5, 0.5284], ["C", 0.3333, 0.8333, 0.5284], ["C", 0.1667, 1.0, 0.5284], ["C", 0.3333, 0.3333, 0.5284], ["C", 0.5, 0.6667, 0.5284], ["C", 0.5, 0.1667, 0.5284], ["C", 0.6667, 0.5, 0.5284], ["C", 0.8333, 0.8333, 0.5284], ["C", 0.6667, 1.0, 0.5284], ["C", 0.8333, 0.3333, 0.5284], ["C", 0.0, 0.6667, 0.5284], ["C", 0.0, 0.1667, 0.5284], ["Si", 0.1667, 0.5, 0.4871], ["Si", 0.3333, 0.8333, 0.4871], ["Si", 0.1667, 1.0, 0.4871], ["Si", 0.3333, 0.3333, 0.4871], ["Si", 0.5, 0.6667, 0.4871], ["Si", 0.5, 0.1667, 0.4871], ["Si", 0.6667, 0.5, 0.4871], ["Si", 0.8333, 0.8333, 0.4871], ["Si", 0.6667, 1.0, 0.4871], ["Si", 0.8333, 0.3333, 0.4871], ["Si", 0.0, 0.6667, 0.4871], ["Si", 0.0, 0.1667, 0.4871], ["C", 0.1667, 0.6667, 0.4734], ["C", 0.3333, 0.0, 0.4734], ["C", 0.1667, 0.1667, 0.4734], ["C", 0.3333, 0.5, 0.4734], ["C", 0.5, 0.8333, 0.4734], ["C", 0.5, 0.3333, 0.4734], ["C", 0.6667, 0.6667, 0.4734], ["C", 0.8333, 0.0, 0.4734], ["C", 0.6667, 0.1667, 0.4734], ["C", 0.8333, 0.5, 0.4734], ["C", 0.0, 0.8333, 0.4734], ["C", 0.0, 0.3333, 0.4734], ["Si", 0.1667, 0.6667, 0.4323], ["Si", 0.3333, 0.0, 0.4323], ["Si", 0.1667, 0.1667, 0.4323], ["Si", 0.3333, 0.5, 0.4323], ["Si", 0.5, 0.8333, 0.4323], ["Si", 0.5, 0.3333, 0.4323], ["Si", 0.6667, 0.6667, 0.4323], ["Si", 0.8333, 0.0, 0.4323], ["Si", 0.6667, 0.1667, 0.4323], ["Si", 0.8333, 0.5, 0.4323], ["Si", 0.0, 0.8333, 0.4323], ["Si", 0.0, 0.3333, 0.4323], ["C", 1.0, 0.5, 0.4187], ["C", 0.1667, 0.8333, 0.4187], ["C", 0.0, 0.0, 0.4187], ["C", 0.1667, 0.3333, 0.4187], ["C", 0.3333, 0.6667, 0.4187], ["C", 0.3333, 0.1667, 0.4187], ["C", 0.5, 0.5, 0.4187], ["C", 0.6667, 0.8333, 0.4187], ["C", 0.5, 1.0, 0.4187], ["C", 0.6667, 0.3333, 0.4187], ["C", 0.8333, 0.6667, 0.4187], ["C", 0.8333, 0.1667, 0.4187], ["Si", 1.0, 0.5, 0.3775], ["Si", 0.1667, 0.8333, 0.3775], ["Si", 0.0, 0.0, 0.3775], ["Si", 0.1667, 0.3333, 0.3775], ["Si", 0.3333, 0.6667, 0.3775], ["Si", 0.3333, 0.1667, 0.3775], ["Si", 0.5, 0.5, 0.3775], ["Si", 0.6667, 0.8333, 0.3775], ["Si", 0.5, 1.0, 0.3775], ["Si", 0.6667, 0.3333, 0.3775], ["Si", 0.8333, 0.6667, 0.3775], ["Si", 0.8333, 0.1667, 0.3775], ["C", 0.1667, 0.6667, 0.3637], ["C", 0.3333, 0.0, 0.3637], ["C", 0.1667, 0.1667, 0.3637], ["C", 0.3333, 0.5, 0.3637], ["C", 0.5, 0.8333, 0.3637], ["C", 0.5, 0.3333, 0.3637], ["C", 0.6667, 0.6667, 0.3637], ["C", 0.8333, 0.0, 0.3637], ["C", 0.6667, 0.1667, 0.3637], ["C", 0.8333, 0.5, 0.3637], ["C", 0.0, 0.8333, 0.3637], ["C", 0.0, 0.3333, 0.3637], ["H", 0.1667, 0.6667, 0.3404], ["H", 0.3333, 0.0, 0.3404], ["H", 0.1667, 0.1667, 0.3404], ["H", 0.3333, 0.5, 0.3404], ["H", 0.5, 0.8333, 0.3404], ["H", 0.5, 0.3333, 0.3404], ["H", 0.6667, 0.6667, 0.3404], ["H", 0.8333, 0.0, 0.3404], ["H", 0.6667, 0.1667, 0.3404], ["H", 0.8333, 0.5, 0.3404], ["H", 0.0, 0.8333, 0.3404], ["H", 0.0, 0.3333, 0.3404], ["Si", 0.9961, 0.496, 0.0014], ["Si", 0.1638, 0.8307, 0.9991], ["Si", 0.0043, 0.0081, 0.9976], ["Si", 0.1654, 0.3339, 0.0031], ["Si", 0.3299, 0.6651, 0.0], ["Si", 0.3299, 0.1664, 0.998], ["Si", 0.5002, 0.503, 0.0], ["Si", 0.6677, 0.8335, 0.0], ["Si", 0.4931, 0.993, 0.9992], ["Si", 0.6663, 0.3317, 0.0001], ["Si", 0.8302, 0.6653, 0.9995], ["Si", 0.8305, 0.1654, 0.0021], ["C", 0.1634, 0.6642, 0.0138], ["C", 0.3292, 0.999, 0.0134], ["C", 0.1671, 0.1672, 0.0141], ["C", 0.3337, 0.5015, 0.0142], ["C", 0.4988, 0.8299, 0.0133], ["C", 0.4997, 0.3337, 0.0122], ["C", 0.6665, 0.6674, 0.0142], ["C", 0.8344, 0.0008, 0.0133], ["C", 0.6625, 0.1636, 0.0136], ["C", 0.8313, 0.4994, 0.0135], ["C", 0.9982, 0.8351, 0.0116], ["C", 0.9963, 0.3312, 0.0153], ["Si", 0.1661, 0.6663, 0.0548], ["Si", 0.3325, 0.9999, 0.0543], ["Si", 0.1668, 0.1657, 0.0548], ["Si", 0.3342, 0.501, 0.0551], ["Si", 0.4995, 0.8324, 0.0546], ["Si", 0.4999, 0.3331, 0.0542], ["Si", 0.6665, 0.6668, 0.0549], ["Si", 0.8337, 0.9998, 0.0548], ["Si", 0.6653, 0.1658, 0.0548], ["Si", 0.8328, 0.5, 0.0548], ["Si", 0.9999, 0.8342, 0.0538], ["Si", 0.9991, 0.3328, 0.0557], ["C", 0.1667, 0.5, 0.0684], ["C", 0.3333, 0.8333, 0.0684], ["C", 0.1667, 1.0, 0.0684], ["C", 0.3333, 0.3333, 0.0684], ["C", 0.5, 0.6667, 0.0684], ["C", 0.5, 0.1667, 0.0684], ["C", 0.6667, 0.5, 0.0684], ["C", 0.8333, 0.8333, 0.0684], ["C", 0.6667, 1.0, 0.0684], ["C", 0.8333, 0.3333, 0.0684], ["C", 0.0, 0.6667, 0.0684], ["C", 0.0, 0.1667, 0.0684], ["Si", 0.1667, 0.5, 0.1097], ["Si", 0.3333, 0.8333, 0.1097], ["Si", 0.1667, 1.0, 0.1097], ["Si", 0.3333, 0.3333, 0.1097], ["Si", 0.5, 0.6667, 0.1097], ["Si", 0.5, 0.1667, 0.1097], ["Si", 0.6667, 0.5, 0.1097], ["Si", 0.8333, 0.8333, 0.1097], ["Si", 0.6667, 1.0, 0.1097], ["Si", 0.8333, 0.3333, 0.1097], ["Si", 0.0, 0.6667, 0.1097], ["Si", 0.0, 0.1667, 0.1097], ["C", 0.1667, 0.6667, 0.1234], ["C", 0.3333, 0.0, 0.1234], ["C", 0.1667, 0.1667, 0.1234], ["C", 0.3333, 0.5, 0.1234], ["C", 0.5, 0.8333, 0.1234], ["C", 0.5, 0.3333, 0.1234], ["C", 0.6667, 0.6667, 0.1234], ["C", 0.8333, 0.0, 0.1234], ["C", 0.6667, 0.1667, 0.1234], ["C", 0.8333, 0.5, 0.1234], ["C", 0.0, 0.8333, 0.1234], ["C", 0.0, 0.3333, 0.1234], ["Si", 0.1667, 0.6667, 0.1645], ["Si", 0.3333, 0.0, 0.1645], ["Si", 0.1667, 0.1667, 0.1645], ["Si", 0.3333, 0.5, 0.1645], ["Si", 0.5, 0.8333, 0.1645], ["Si", 0.5, 0.3333, 0.1645], ["Si", 0.6667, 0.6667, 0.1645], ["Si", 0.8333, 0.0, 0.1645], ["Si", 0.6667, 0.1667, 0.1645], ["Si", 0.8333, 0.5, 0.1645], ["Si", 0.0, 0.8333, 0.1645], ["Si", 0.0, 0.3333, 0.1645], ["C", 1.0, 0.5, 0.1781], ["C", 0.1667, 0.8333, 0.1781], ["C", 0.0, 0.0, 0.1781], ["C", 0.1667, 0.3333, 0.1781], ["C", 0.3333, 0.6667, 0.1781], ["C", 0.3333, 0.1667, 0.1781], ["C", 0.5, 0.5, 0.1781], ["C", 0.6667, 0.8333, 0.1781], ["C", 0.5, 1.0, 0.1781], ["C", 0.6667, 0.3333, 0.1781], ["C", 0.8333, 0.6667, 0.1781], ["C", 0.8333, 0.1667, 0.1781], ["Si", 1.0, 0.5, 0.2193], ["Si", 0.1667, 0.8333, 0.2193], ["Si", 0.0, 0.0, 0.2193], ["Si", 0.1667, 0.3333, 0.2193], ["Si", 0.3333, 0.6667, 0.2193], ["Si", 0.3333, 0.1667, 0.2193], ["Si", 0.5, 0.5, 0.2193], ["Si", 0.6667, 0.8333, 0.2193], ["Si", 0.5, 1.0, 0.2193], ["Si", 0.6667, 0.3333, 0.2193], ["Si", 0.8333, 0.6667, 0.2193], ["Si", 0.8333, 0.1667, 0.2193], ["C", 0.1667, 0.6667, 0.2331], ["C", 0.3333, 0.0, 0.2331], ["C", 0.1667, 0.1667, 0.2331], ["C", 0.3333, 0.5, 0.2331], ["C", 0.5, 0.8333, 0.2331], ["C", 0.5, 0.3333, 0.2331], ["C", 0.6667, 0.6667, 0.2331], ["C", 0.8333, 0.0, 0.2331], ["C", 0.6667, 0.1667, 0.2331], ["C", 0.8333, 0.5, 0.2331], ["C", 0.0, 0.8333, 0.2331], ["C", 0.0, 0.3333, 0.2331], ["H", 0.1667, 0.6667, 0.2564], ["H", 0.3333, 0.0, 0.2564], ["H", 0.1667, 0.1667, 0.2564], ["H", 0.3333, 0.5, 0.2564], ["H", 0.5, 0.8333, 0.2564], ["H", 0.5, 0.3333, 0.2564], ["H", 0.6667, 0.6667, 0.2564], ["H", 0.8333, 0.0, 0.2564], ["H", 0.6667, 0.1667, 0.2564], ["H", 0.8333, 0.5, 0.2564], ["H", 0.0, 0.8333, 0.2564], ["H", 0.0, 0.3333, 0.2564], ["Ge", 0.5886, 0.4069, 0.8144], ["Hf", 0.3539, 0.1832, 0.8703], ["O", 0.6841, 0.7954, 0.7901], ["N", 0.3117, 0.9623, 0.804], ["O", 0.5046, 0.4917, 0.6306], ["N", 0.0113, 0.0438, 0.9597], ["O", 0.5089, 0.5291, 0.9645], ["N", 0.6975, 0.0863, 0.6828], ["O", 0.1636, 0.3433, 0.9683], ["O", 0.5951, 0.1291, 0.7465], ["N", 0.3276, 0.1705, 0.9607], ["Ge", 0.8256, 0.3185, 0.9433], ["O", 0.044, 0.4519, 0.6806], ["Hf", 0.9215, 0.6842, 0.8435], ["N", 0.6731, 0.8432, 0.6344], ["N", 0.6934, 0.8416, 0.962], ["Hf", 0.9855, 0.0037, 0.8784], ["O", 0.058, 0.1965, 0.6911], ["O", 0.428, 0.0872, 0.6987], ["O", 0.345, 0.9584, 0.9148], ["O", 0.5581, 0.3357, 0.8521], ["N", 0.2209, 0.3439, 0.9169], ["Ge", 0.5304, 0.8112, 0.7988], ["O", 0.5384, 0.7991, 0.6925], ["O", 0.5709, 0.9903, 0.7944], ["Hf", 0.185, 0.6348, 0.6601], ["O", 0.1259, 1.0, 0.7323], ["Ge", 0.8433, 0.1989, 0.8918], ["Hf", 0.7677, 0.5784, 0.7159], ["N", 0.8701, 0.2814, 0.7147], ["Hf", 0.115, 0.3844, 0.7165], ["Hf", 0.8304, 0.3221, 0.6697], ["Ge", 0.4264, 0.5004, 0.7652], ["O", 0.9965, 0.5063, 0.6328], ["O", 0.1836, 0.7792, 0.855], ["Hf", 0.1583, 0.4742, 0.9378], ["O", 0.7078, 0.3971, 0.6875], ["O", 0.9581, 0.6967, 0.6952], ["Ge", 0.4933, 0.6221, 0.7005], ["Hf", 0.4851, 0.1448, 0.9339], ["N", 0.2024, 0.5156, 0.8637], ["N", 0.473, 0.9761, 0.9628], ["O", 0.3992, 0.1738, 0.7608], ["O", 0.0062, 0.2031, 0.8677], ["O", 0.4477, 0.2614, 0.9064], ["O", 0.8759, 0.3206, 0.7798], ["Ge", 0.0001, 0.8738, 0.7072], ["O", 0.3638, 0.3011, 0.6869], ["O", 0.0135, 0.0219, 0.6315], ["O", 0.3257, 0.6513, 0.6315], ["O", 0.3101, 0.3465, 0.8547], ["Hf", 0.3132, 0.5141, 0.825], ["N", 0.8554, 0.7794, 0.736], ["Ge", 0.9744, 0.5045, 0.7699], ["O", 0.1817, 0.8148, 0.6333], ["Hf", 0.535, 0.3752, 0.6596], ["Hf", 0.3127, 0.1669, 0.7237], ["O", 0.6705, 0.3286, 0.6334], ["N", 0.8369, 0.0315, 0.9064], ["O", 0.9538, 0.5691, 0.8747], ["Hf", 0.3178, 0.9864, 0.6611], ["O", 0.3081, 0.8165, 0.6836], ["O", 0.9942, 0.1908, 0.7472], ["O", 0.1503, 0.9911, 0.679], ["Ge", 0.6644, 0.9962, 0.649], ["O", 0.1594, 0.8142, 0.9637], ["O", 0.7735, 0.2168, 0.8578], ["N", 0.9604, 0.3588, 0.9151], ["O", 0.87, 0.8002, 0.8682], ["N", 0.682, 0.9355, 0.737], ["N", 0.1091, 0.5427, 0.7418], ["N", 0.2742, 0.3458, 0.7462], ["O", 0.6757, 0.3198, 0.9635], ["O", 0.8105, 0.6499, 0.9639], ["O", 0.9824, 0.4695, 0.9654], ["O", 0.5055, 0.9956, 0.6327], ["Ge", 0.3093, 0.8319, 0.9431], ["O", 0.8294, 0.6869, 0.6338], ["Ge", 0.136, 0.6266, 0.8785], ["O", 0.8666, 0.9034, 0.6834], ["O", 0.8239, 0.1622, 0.9649], ["Ge", 0.1798, 0.3509, 0.879], ["Ge", 0.7717, 0.2716, 0.747], ["O", 0.6892, 0.1942, 0.917], ["Ge", 0.4794, 0.0906, 0.7823], ["N", 0.6048, 0.2481, 0.8044], ["Ge", 0.2487, 0.6842, 0.7637], ["Ge", 0.3566, 0.8839, 0.8372], ["Ge", 0.1877, 0.1783, 0.9388], ["Ge", 0.7499, 0.7589, 0.6577], ["O", 0.1553, 0.074, 0.9043], ["N", 0.4651, 0.4644, 0.8023], ["N", 0.6323, 0.5997, 0.6807], ["Hf", 0.8531, 0.0729, 0.7114], ["O", 0.3544, 0.852, 0.7468], ["O", 0.7666, 0.5458, 0.8185], ["N", 0.3809, 0.6413, 0.7794], ["O", 0.0, 0.8198, 0.8109], ["O", 0.8167, 0.165, 0.6322], ["Hf", 0.4995, 0.9433, 0.7145], ["Ge", 0.6151, 0.1975, 0.8426], ["Ge", 0.837, 0.0086, 0.9449], ["O", 0.1496, 0.3738, 0.8007], ["O", 0.3047, 0.5347, 0.6946], ["Ge", 0.7102, 0.7947, 0.7516], ["O", 0.3118, 0.6626, 0.9637], ["N", 0.4236, 0.7557, 0.8321], ["Hf", 0.1634, 0.1774, 0.6567], ["N", 0.5665, 0.5998, 0.7373], ["O", 0.1121, 0.0951, 0.7909], ["N", 0.3482, 0.1716, 0.6359], ["O", 0.1562, 0.0447, 0.8482], ["O", 0.2116, 0.6696, 0.9154], ["Ge", 0.1551, 0.9844, 0.8108], ["O", 0.1054, 0.6461, 0.7919], ["Ge", 0.6678, 0.6664, 0.9465], ["O", 0.8015, 0.4646, 0.7493], ["O", 0.1701, 0.3319, 0.6318], ["N", 0.4498, 0.053, 0.8578], ["Ge", 0.1302, 0.2465, 0.7741]]}, "definitions": "The barrier for holes is the channel's valence edge less the insulator's, and that for electrons is the insulator's conduction edge less the channel's. By our own rule, the glass's valence edge passes over one filled level for every 20 anions, which in oxides usually puts it 0.2 to 0.7 eV under the highest, and with nitrogen can put it further. Its conduction edge passes over up to as many empty levels that are spread over fewer than ten atoms.", "run_times": ["r²SCAN and HSE06 on the channel's crystal (8 atoms): 8 s on 16 vCPUs (Intel Xeon).", "melt, quench and vibrations of the glass with PET-MAD, 6 runs (110 atoms): 1,644 to 1,852 s each on 4 vCPUs (AMD EPYC, Intel Xeon).", "r²SCAN relaxation of the glass in the DFT code, with no result: 1,956 s on 16 vCPUs (Intel Xeon).", "r²SCAN relaxation of the glass in the DFT code, 5 runs (110 atoms): 235 to 1,003 s each on 16 vCPUs (AMD EPYC, Intel Xeon).", "levels of the glass in the DFT code, once with HSE06 and twice with dielectric-dependent PBE0, 5 runs (110 atoms): 436 to 1,195 s each on 16 vCPUs (AMD EPYC, Intel Xeon).", "melt and quench of the insulator on the channel with PET-MAD, 10 runs (288 atoms): 1,057 to 2,010 s each on 16 vCPUs (AMD EPYC, Intel Xeon).", "r²SCAN relaxation of the stack in the DFT code, 10 runs (384 atoms): 260 to 846 s each on 16 vCPUs (AMD EPYC, Intel Xeon)."]}